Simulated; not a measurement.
{"formula": "FeCoB", "space_group": "Pmma", "property": "Bader charges", "method": {"name": "r²SCAN, with Bader's analysis of the density", "program": "our DFT code", "known_error": "In our tests on over 100 crystals, our DFT code's and VASP's mean charges of an element differed by 0.01 e in the median, and by about 0.3 e at most, in perchlorates, where our DFT code's match a calculation with all the electrons."}, "notes": ["Sites are numbered by element in the order of the structure's list, and are given only where an element's atoms differ by 0.05 e or more.", "A Bader charge is not an oxidation state: in a salt it's usually smaller, and in an alloy it also counts how the atoms share the space.", "Our own script averages the atoms' charges, and gives any maximum of the density on a bond between two like atoms of a non-metal or metalloid to those atoms.", "Electrons between the atoms, as in an electride, count as an atom's unless the density has a maximum there.", "The remaining notes are on the crystal's structure and ground state.", "r²SCAN puts the magnetic metals Cr, Fe and Co too low in energy beside many of their compounds, so one that has been made can seem unstable, most of all where that element is among its competing phases.", "r²SCAN can give a metal moments that are too large, or that the real one lacks, and can choose the wrong order."], "structure": {"cell": {"a": 9.835, "b": 2.883, "c": 5.747}, "sites": [["Fe", "2e", 0.25, 0, 0.1551], ["Fe", "4i", 0.046, 0, 0.7791], ["Co", "2f", 0.25, 0.5, 0.8111], ["Co", "4j", 0.1206, 0.5, 0.4306], ["B", "2e", 0.25, 0, 0.5574], ["B", "4j", 0.0871, 0.5, 0.0581]], "relaxed_in": "r²SCAN", "starting_structure": "a calculated one from the Alexandria database"}, "values": {"mean_charges_e": {"Fe": 0.6, "Co": 0.0, "B": -0.6}, "charges_of_unlike_sites_e": {"Fe1": 0.65, "Fe2": 0.58, "B1": -0.53, "B2": -0.64}, "mean_basin_volumes_Å3": {"Fe": 9.2, "Co": 10.1, "B": 7.9}}, "ground_state": {"method": "r²SCAN", "program": "our DFT code", "energy_above_hull_meV_per_atom": 18, "magnetic_order": "ferromagnetic"}, "run_times": {"this_property": ["Our DFT code, r²SCAN single point with Bader charges (18 atoms, 560 k-points, spin-polarised): 62 s on 16 vCPUs (AMD EPYC)."]}}